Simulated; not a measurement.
{"fragment": "cyclo[CCCHCHCHCH]", "formula": "C6H4", "face": "Mo₅Si₃(110)", "about": "Part of a network of reactions for the thermal atomic layer deposition of Mo5Si3 on itself. The slab was cut from the crystal at rev-vdW-DF2's lattice (a = 9.661, c = 4.905 Å), and is 6.8 Å thick, with its lowest 39% of atoms held and Si outermost. In rev-vdW-DF2 it had the lowest surface energy of 18 endings of 3 low-index faces that aren't polar, each in its smallest cell, at chemical potentials midway between those of the film's equilibria with its two neighbouring solids. In rev-vdW-DF2's tests of this slab with Cl, CO and an adatom, a finer k-mesh than the energies' moved an energy of adsorption by up to 0.01 eV (0.7%), a wider cell (where the site was the same) by 0.010 eV (0.5%), and more held layers by 0.11 eV (5.8%), where the percentages are of those energies' mean size.", "method": "Plane-wave PAW DFT. rev-vdW-DF2 made the structures and vibrations, from starts that learned potentials proposed, and r²SCAN+rVV10, optB88-vdW and RPBE are single points on those structures. optB88-vdW is close kin to rev-vdW-DF2, so their agreement shows little, and RPBE has no dispersion, so it binds large fragments too weakly. A star marks what is adsorbed. Each fragment is alone in its cell on a clean face, where a film that grows is crowded and rough. Energies are electronic, with no zero-point energy unless they say so. The slab is Mo30Si24, with its lowest 21 atoms held, in a cell of 1.01 nm² by 25 Å, with a dipole correction. Its k-mesh is 2×2 shifted for structures and 3×3 for energies, which are extrapolated from a Gaussian smearing of 0.2 eV. Each energy had a search for lower electronic states. rev-vdW-DF2's also tested for a magnet, and the other methods have spin only where it found one. Free molecules and solids were relaxed in rev-vdW-DF2 too, in cells and meshes of their own, and each method has one cutoff for them and the slab. Atoms count as bonded within 1.22 times the sum of their covalent radii plus 0.1 Å, and hollows of different stacking aren't told apart. Wavenumbers are with the slab held still, so by the reduced mass the stretch of a bond to one of its atoms is too low, by up to about half where that atom is much the lighter.", "search": "The learned potential PET-MAD relaxed 112 starts, which were made by docking it at random sites. It then tried 96 changes to the lowest. Another learned potential relaxed 144 more starts. DFT relaxed 5 of the proposed structures.", "known_errors": ["Against 9 binding energies of H, O and small molecules on Ru, Rh and Ir, derived from measurements, the mean absolute error was 0.33 eV (29% of the mean size) in rev-vdW-DF2, 0.49 (43%) in r²SCAN+rVV10, 0.33 (29%) in optB88-vdW and 0.29 (25%) in RPBE. In rev-vdW-DF2, all of them were too strong. RPBE's error is mostly that of NH₃ and two alkanes, which it binds too weakly or not at all. In rev-vdW-DF2, 7 differences between them of over 0.2 eV (0.61 on average) were 25% off, and 100% had the right sign. So rev-vdW-DF2 missed our pass mark (0.2 eV and 25%, with differences under 50% off and 85% right in sign). Trends between faces are barely tested. No measured case had a halogen, a precursor or a large ligand, or was on Mo or a compound.", "A random 75 early fragments were searched again, about three times as hard and from another seed. In rev-vdW-DF2 that found a state over 0.1 eV lower (3% of a mean formation energy) in 6 of them, by at most 0.8 eV. The larger ones among them had had about 50 to 65 starts on PET-MAD, where later ones have 112."], "first_starts_that_became_something_else_on_PET-MAD": {"CHCHCHCHCC*": 1, "[C]1[C]2[CH][CH][CH][CH]12*": 1, "cyclo[CCCCHCHCH]* + H*": 1}, "formation_energy_eV": {"reaction": "6 CH4(g) → cyclo[CCCHCHCHCH]* + 10 H2(g)", "rev-vdW-DF2": 6.08, "r²SCAN+rVV10": 6.92, "optB88-vdW": 5.97, "RPBE": 7.64, "range": "1.67 eV, 25% of their mean size (0.95 eV without RPBE)", "signs": "agree"}, "in_rev-vdW-DF2": {"bonded": "C to 1 Mo and 1 Si (×2)", "bonds_to_the_slab_Å": {"C1–Si(s)": [1.88], "C1–Mo(s)": [2.68], "C2–Si(s)": [1.88], "C2–Mo(s)": [2.68]}, "own_bonds_Å": {"C1–C2": 1.43, "C2–C3": 1.42, "C3–C5": 1.39, "C5–C7": 1.41, "C1–C9": 1.42, "C7–C9": 1.39}, "bader_charge_e": -1.4, "bader_charges_e": {"C1": -0.75, "C2": -0.75, "C3": -0.01, "C5": -0.01, "C7": -0.01, "C9": -0.01}, "work_function_eV": {"clean": 4.92, "with_it": 4.26}, "d_band_centre_of_the_bonded_atoms_when_clean_eV": -0.32, "largest_move_of_a_slab_atom_Å": 0.16, "wavenumbers_cm-1": "57 90 123 192 287 291 402 434 641 666 690 725 847 938 972 1010 1014 1038 1122 1157 1209 1310 1398 1405 1510 1557 3062 3064 3083 3096", "poses_and_their_eV_above_it_on_the_structures_mesh": [["C to 1 Mo and 1 Si (×2)", 0.0], ["C to 1 Si; C to 2 Mo", 0.12]], "structure_Å": "C1 0.00 0.00 1.35; C2 -1.04 0.97 1.35; C3 -1.00 2.04 2.27; H4 -1.79 2.80 2.27; C5 0.04 2.12 3.18; H6 0.07 2.95 3.90; C7 1.07 1.16 3.18; H8 1.89 1.25 3.90; C9 1.07 0.12 2.27; H10 1.88 -0.61 2.27; Mo(s) 0.20 1.26 -1.00; Si(s) -0.28 -1.27 0.00; Si(s) -2.29 0.60 0.00"}, "run_times": ["a search for a fragment's poses with the learned potential PET-MAD (64 atoms): 494 s on 16 vCPUs (Intel Xeon).", "relaxations with a learned potential, and not DFT (64 atoms): 20 s on one shared H100.", "rev-vdW-DF2 relaxation of a slab, 6 runs (54 to 64 atoms): 20 to 569 s each on 16 vCPUs (AMD EPYC, Intel Xeon).", "rev-vdW-DF2 single point on a slab, with a search for lower electronic states, 3 runs (54 to 64 atoms): 17 to 325 s each on 16 vCPUs (AMD EPYC, Intel Xeon).", "r²SCAN+rVV10 single point on a slab, with a search for lower electronic states, 2 runs (54 to 64 atoms): 51 to 87 s each on 16 vCPUs (AMD EPYC).", "optB88-vdW single point on a slab, with a search for lower electronic states, 2 runs (54 to 64 atoms): 33 to 41 s each on 16 vCPUs (AMD EPYC, Intel Xeon).", "RPBE single point on a slab, with a search for lower electronic states, 2 runs (54 to 64 atoms): 24 to 41 s each on 16 vCPUs (AMD EPYC, Intel Xeon).", "rev-vdW-DF2 force constants of an adsorbate by finite differences in the DFT code, 2 runs (64 atoms): 536 to 738 s each on 16 vCPUs (AMD EPYC, Intel Xeon)."]}